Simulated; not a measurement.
{"formula": "TlHgPuCl6", "space_group": "P-31c", "property": "magnetic ground state among collinear orders", "method": {"name": "r²SCAN+U (U = 1 eV on Pu)", "program": "dft", "known_error": "Our tests don't give its error for the magnetic order of a compound of Np or Pu, and it can choose the wrong order, or give one to a crystal that really has none."}, "notes": ["The moments are spins alone, and a site's is that within a sphere whose radius is about 0.4 of its atom's shortest bond.", "The values with spin–orbit coupling rest on a further run, with no atom moved and the spins started along c. All the others leave it out. A small change in an actinide's spin doesn't show that the coupling matters little.", "The moments on plutonium are the spins alone, without the orbital moment, which opposes the spin and is usually as large or larger. The real moments on plutonium, and their order, may be quite different, or they may vanish. With five 5f electrons plutonium's real moment is about 1 μB at most, and with six it is zero, so a larger spin here doesn't mean a larger real moment.", "With spin–orbit coupling a gap in r²SCAN+U is usually too narrow, so it needn't be nearer the real one than the gap without."], "caution": "Some of these results are doubtful; see the notes after them.", "structure": {"cell": {"a": 7.063, "c": 13.705}, "sites": [["Tl", "2b", 0, 0, 0], ["Hg", "2c", "1/3", "2/3", 0.25], ["Pu", "2d", "2/3", "1/3", 0.25], ["Cl", "12i", -0.0055, 0.3653, 0.6378]], "relaxed_in": "r²SCAN+U (U = 1 eV on Pu)", "starting_structure": "a calculated one from the Alexandria database"}, "values": {"magnetic_order": "ferromagnetic", "kind_of_order_is_decided_in_this_method": false, "net_moment_μB_per_formula_unit": 5.0, "magnetisation_T": 0.2, "site_moments_μB": {"Pu": 4.72}, "with_spin_orbit": {"sizes_of_spin_moments_μB": {"Pu": 4.56}, "net_spin_moment_μB_per_formula_unit": 4.86}, "without_it_on_the_same_k_points": {"sizes_of_spin_moments_μB": {"Pu": 4.72}, "net_spin_moment_μB_per_formula_unit": 5.0}, "list_of_orders": [{"order": "parallel spins", "energy_meV_per_magnetic_atom": 0}, {"order": "spins opposed in half of the Pu–Pu pairs at 7.06 Å and all at 7.96 Å", "energy_meV_per_magnetic_atom": 0.0}, {"order": "spins opposed in none of the Pu–Pu pairs at 7.06 Å and half at 7.96 Å", "energy_meV_per_magnetic_atom": 0.0}, {"order": "spins opposed in half of the Pu–Pu pairs at 7.06 Å and none at 7.96 Å", "energy_meV_per_magnetic_atom": 0.0}, {"order": "spins opposed in all of the Pu–Pu pairs at 7.06 Å and none at 7.96 Å", "energy_meV_per_magnetic_atom": 0.1}]}, "ground_state": {"method": "r²SCAN+U", "program": "dft", "energy_above_hull_meV_per_atom": 54}, "notes_on_the_results": {"notes": ["By their coarse meshes of k-points, the list's energies can be several meV off.", "The magnetic order is undecided, since the lowest states are too close to rank with confidence. One of them has opposed spins and no net moment, and the values are for another. The spins lie 7.1 Å or more apart and hardly couple, so they would be paramagnetic at all but the lowest temperatures.", "This is the lowest state found from nine collinear starts. The list's distances and energies, per Pu, are from rougher runs with fewer k-points, on the structure relaxed from parallel spins. The list leaves out further states, from 0.0 up.", "An order of the f orbitals strains the crystal by up to 0.3% and shifts atoms by up to 0.03 Å, which is averaged out in the structure that is given. Before that averaging, Pu has 6 Cl (2 at 2.73, 2 at 2.74 and 2 at 2.76 Å).", "The electrons with a U may settle in several states, and this is the lowest that a search found in this cell. The orbitals with a U have less symmetry than the starting structure, and the atoms were free to follow. A run that starts from free atoms' orbitals, with high parallel spins, ends instead in a metal. That lies 56 meV per atom above the lowest state that a search of the orbitals finds, with both on a starting guess that a learned potential had relaxed and DFT hadn't."]}}